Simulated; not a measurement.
{"formula": "Y6PSe2S3", "space_group": "C2/m", "property": "relaxed structure and formation energy", "method": {"name": "r²SCAN", "program": "dft", "known_error": "On compounds other than oxides and halides in our tests, it missed measured formation enthalpies by 0.06 eV per atom and volumes by 1.6% on average. Its competing phases and elements may have used any of our builds. Put on one zero, their energies agreed within 0.13 meV per atom in nine of ten, but about one magnetic run in fifty ended in another state."}, "notes": ["A learned potential took the relaxation's first steps, and DFT finished it. No distortion of lower symmetry was looked for, except any that an order of spins or orbitals brings, so the crystal may be unstable against one.", "The hull is built from a list of measured and predicted phases of these elements, in the same method. Most of those were relaxed by a learned potential and then loosely by DFT, which in a few left the potential's cell as it was.", "In our tests the cohesive energies of 22 transition metals missed by 0.4 eV per atom on average, and a compound carries its elements' errors in proportion.", "The states at the Fermi level are averaged over about 0.1 eV.", "A label such as Y1 counts that element's sites, in the structure's order.", "The formation energy is relative to hcp Y (ferromagnetic in r²SCAN, unlike the real metal; the moments lower that metal by about 40 meV per Y atom), black P (measured enthalpies usually start from red P or else from white P, which lies higher), trigonal Se and orthorhombic S₈.", "Our list of phases has no other structure of this formula, so none was compared."], "values": {"formation_energy_eV_per_atom": -2.153, "energy_above_hull_meV_per_atom": 11, "cohesive_energy_eV_per_atom": 5.66, "band_gap_eV": 0.0, "states_at_fermi_level_per_eV_per_atom": 0.37, "unenhanced_sommerfeld_coefficient_mJ_per_K2_per_mol_of_atoms": 0.88, "density_g_per_cm3": 5.07, "volume_Å3_per_atom": 22.35, "magnetic_order": "none", "dimensions_of_bonding": 3, "is_polar": false, "nearest_neighbours_Å": {"Y–S": 2.73, "Y–P": 2.76, "Y–Se": 2.9}, "neighbours": {"Y1": "1 P at 2.76 Å, 3 S (2 at 2.78 and 1 at 2.87 Å) and 2 Se at 2.91 Å [YPS₃Se₂ octahedron, angles 86 to 96°]", "Y2": "3 S (1 at 2.73, 1 at 2.74 and 1 at 2.83 Å), 1 P at 2.76 Å and 2 Se at 2.90 and 2.91 Å [YS₃PSe₂ octahedron, angles 87 to 95°]", "P": "6 Y at 2.76 Å", "Se": "6 Y (2 at 2.90 and 4 at 2.91 Å)", "S1": "6 Y (4 at 2.74 and 2 at 2.87 Å)", "S2": "6 Y (2 at 2.73, 2 at 2.78 and 2 at 2.83 Å)"}, "shortest_distances_of_other_pairs_Å": {"Y–Y": 3.72}, "lowest_mixture_of_other_formulas": [{"formula": "Y6PSe3S2", "space_group": "C2/m", "share_of_atoms": 0.667, "formation_energy_eV_per_atom": -2.128, "structure_is_from": "Alexandria"}, {"formula": "Y6PS5", "space_group": "C2/m", "share_of_atoms": 0.333, "formation_energy_eV_per_atom": -2.235, "structure_is_from": "Alexandria"}], "energy_above_that_mixture_meV_per_atom": 11}, "structure": {"cell": {"a": 6.906, "b": 11.977, "c": 6.88, "beta": 109.51}, "sites": [["Y", "4i", 0.2291, 0, 0.7388], ["Y", "8j", 0.2444, 0.1583, 0.2598], ["P", "2a", 0, 0, 0], ["Se", "4g", 0, 0.3338, 0], ["S", "2d", 0, 0.5, 0.5], ["S", "4h", 0, 0.1721, 0.5]], "relaxed_in": "r²SCAN", "before_relaxation": {"source": "a calculated one from the Alexandria database", "space_group": "C2/m", "cell": {"a": 6.922, "b": 12.018, "c": 6.896, "beta": 109.49}, "sites": [["Y", "4i", 0.2289, 0, 0.7386], ["Y", "8j", 0.2449, 0.1579, 0.2604], ["P", "2a", 0, 0, 0], ["Se", "4g", 0, 0.3338, 0], ["S", "2d", 0, 0.5, 0.5], ["S", "4h", 0, 0.1721, 0.5]]}}, "notes_on_the_results": {"notes": ["Through its 1 P, 2 Se and 3 S, each Y shares edges with 12 Y, and corners with 6 Y (Y–P/S/Se–Y 173 to 180°).", "No lower state came from starting with parallel spins."]}, "run_times": {"relaxation_and_ground_state": ["The learned potential PET-MAD, first guess at the structure, which DFT may not use (12 atoms): 9 s on 4 vCPUs (AMD EPYC).", "r²SCAN single point, 2 runs (12 atoms): 15 s (5×5×5 k-mesh, light settings) and 18 s (36 k-points, spin-polarised) on 4 vCPUs (AMD EPYC).", "r²SCAN single point, 3 runs (12 atoms): from 8 s to 12 s (both of those: 5×5×5 k-mesh, spin-polarised, light settings) on 16 vCPUs (AMD EPYC), summing to 31 s.", "r²SCAN relaxation (12 atoms, 160 k-points, 6 steps): 16 s on 16 vCPUs (AMD EPYC).", "r²SCAN single point with band energies (12 atoms, 192 k-points, bands at 272 k-points): 20 s on 16 vCPUs (AMD EPYC).", "Together these used 21 vCPU-minutes."]}}